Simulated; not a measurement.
{"material": "Pb on AlN(0001)", "family": "contacts to nitride semiconductors", "design": {"semiconductor": "AlN", "face": "(0001)", "contact": "Pb"}, "name": "Pb on AlN(0001)", "semiconductor": "AlN", "semiconductor_face": "(0001)", "contact": "Pb", "contact_structure": "fcc", "contact_space_group": "Fm-3m", "spin": "none, so any magnetic order is left out", "terminating_element": null, "segregated_element": null, "method": "Periodic cells of alternating semiconductor and contact, each with two interfaces and its own orientation of the contact, which takes the strain. The learned potential PET-MAD chose each cell's endings and arrangement. Our DFT code then relaxed all but the semiconductor's middle in r²SCAN (PAW, 480 eV). A barrier joins r²SCAN's Fermi level to the bulk's HSE06 band edges through the electrostatic potential in that middle, with spin–orbit coupling in the valence edge. It is the named face's, and the interface energy is the mean of that face's and the opposite one's. The interface energy is against the bulk semiconductor and the strained contact, whose strain energy is the learned potential's, at the chemical potentials given, which are in the middle of any range that is left free, and against the pure element for any added atoms. That with no reservoir has each cell at the potentials that favour it least, of those that the two crystals allow. A relaxation has settled once its forces are under 0.12 eV/Å and the next step promises under 0.03 eV, or once they are under 0.35 eV/Å and two steps have gained under 0.03 eV.", "check_against_measurements": {"summary": "This method failed its comparison with measurements on such contacts. Against published electron barriers of 13 contacts on GaN and AlN, it was 1.16 eV off (root mean square), though studies of n-type and p-type layers differ by more than that among themselves. Within one study, the difference between two contacts was 1.00 eV off, which is worse than the 0.42 eV of predicting none. AlGaN₂, BN, most compounds and interface energies are unchecked. That comparison came before the search was made to favour stoichiometric faces, and a rerun of most of its cases was still worse than predicting none. The calculated gaps of GaN and AlN are 3.15 and 5.61 eV, against a measured 3.43 (Liu et al., MRS Proceedings) and 6.02 (Physical Review B 82, 075208, 2010). So these values are this method's, and aren't known to be a real contact's.", "properties": {}}, "notes": ["on this polar face the barrier is rough, as the potential's slope in the semiconductor's middle is followed in a straight line to the face", "every interface is clean and at 0 K; the search lets the outer 3 to 4 Å of each crystal mix, which for a reactive metal can take up most or all of the contact, as that may be only 11 Å thick", "the search is short and can miss the lowest arrangement, and the barriers have no image lowering or band bending", "the k-mesh is shifted to leave out the zone's centre, so states at a band's very edge aren't sampled; a negative barrier means that the Fermi level lies in the band, and its size is rough", "VASP supplied the band edges' small steps from the k-mesh to the true extrema, and the spin–orbit shift", "in choosing the cells, any more or less N than a stoichiometric face has was priced at whichever end of the semiconductor's range of chemical potentials favours it least", "the search could add or remove outer atoms, so the element that meets the contact needn't be the one that usually ends this face"], "electron_barrier_eV": 1.95, "hole_barrier_eV": 3.65, "hse06_band_gap_eV": 5.61, "interface_energy_J_per_m2": 2.0, "interface_energy_with_no_reservoir_J_per_m2": 2.0, "values_are": "means over the cells", "cells_without_a_result": 0, "barrier_standard_error_eV": 0.19, "barrier_standard_error_is": "from the 0.27 eV by which such a contact's cells usually scatter", "chemical_potentials_against_the_elements_eV": {"Al": -1.63, "N": -1.63, "Pb": 0.0}, "cells": [{"contact_face": "(111)", "contact_strains_percent": [-0.3, -0.3], "area_angstrom2": 75.2, "formula": "Al81N81Pb35", "electron_barrier_eV": 2.03, "hole_barrier_eV": 3.58, "interface_energy_J_per_m2": 1.92, "rough_electron_barrier_at_the_opposite_face_eV": 3.85, "k_mesh": [4, 4, 1], "largest_force_eV_per_angstrom": 0.081, "relaxation_settled": true, "thickest_mixed_layer_angstrom": 0.0, "contact_atoms": 35, "contact_atoms_over_3.6_angstrom_from_the_semiconductors": 21, "structure_from_the_learned_potential": {"lattice_angstrom": [[9.318, 0.0, 0.0], [-4.659, 8.069, 0.0], [-4.888, -0.044, 37.851]], "species": ["Pb", "Pb", "Pb", "Pb", "Pb", "Pb", "Pb", "Pb", "Pb", "Pb", "Pb", "Pb", "Pb", "Pb", "N", "N", "N", "N", "N", "N", "N", "N", "N", "Al", "Al", "Al", "Al", "Al", "Al", "Al", "Al", "Al", "N", "N", "N", "N", "N", "N", "N", "N", "N", "Al", "Al", "Al", "Al", "Al", "Al", "Al", "Al", "Al", "N", "N", "N", "N", "N", "N", "N", "N", "N", "Al", "Al", "Al", "Al", "Al", "Al", "Al", "Al", "Al", "N", "N", "N", "N", "N", "N", "N", "N", "N", "Al", "Al", "Al", "Al", "Al", "Al", "Al", "Al", "Al", "N", "N", "N", "N", "N", "N", "N", "N", "N", "Al", "Al", "Al", "Al", "Al", "Al", "Al", "Al", "Al", "N", "N", "N", "N", "N", "N", "N", "N", "N", "Al", "Al", "Al", "Al", "Al", "Al", "Al", "Al", "Al", "N", "N", "N", "N", "N", "N", "N", "N", "N", "Al", "Al", "Al", "Al", "Al", "Al", "Al", "Al", "Al", "N", "N", "N", "N", "N", "N", "N", "N", "N", "Al", "Al", "Al", "Al", "Al", "Al", "Al", "Al", "Al", "N", "N", "N", "N", "N", "N", "N", "N", "N", "Al", "Al", "Al", "Al", "Al", "Al", "Al", "Al", "Al", "Pb", "Pb", "Pb", "Pb", "Pb", "Pb", "Pb", "Pb", "Pb", "Pb", "Pb", "Pb", "Pb", "Pb", "Pb", "Pb", "Pb", "Pb", "Pb", "Pb", "Pb"], "cartesian_positions_angstrom": [[0.65, 7.058, -15.985], [-0.004, 3.595, -15.986], [5.984, 2.432, -15.984], [2.666, 1.291, -15.983], [4.013, 8.21, -15.844], [3.301, 4.756, -15.853], [-2.67, 5.873, -15.842], [-1.75, 3.036, -12.579], [0.399, 5.365, -12.58], [1.348, 2.338, -12.576], [4.457, 2.816, -12.533], [-1.569, 7.818, -12.533], [6.429, 0.099, -12.531], [4.658, 6.27, -11.983], [1.54, 2.655, -10.269], [7.741, 2.713, -10.269], [0.033, 5.382, -10.27], [4.656, 7.998, -10.236], [3.165, 5.41, -10.237], [6.152, 5.411, -10.236], [4.634, 2.69, -10.218], [-1.546, 8.043, -10.219], [6.225, 0.016, -10.217], [1.598, 4.474, -9.721], [-0.029, 1.753, -9.721], [-1.572, 4.522, -9.721], [3.096, 1.77, -9.665], [0.02, 7.171, -9.665], [6.199, 1.808, -9.664], [-3.096, 7.176, -9.598], [4.658, 4.466, -9.597], [3.093, 7.176, -9.597], [1.564, 4.475, -7.798], [-0.011, 1.786, -7.798], [-1.552, 4.494, -7.798], [3.104, 1.784, -7.763], [6.207, 1.799, -7.763], [0.008, 7.173, -7.763], [4.661, 4.474, -7.717], [-3.1, 7.177, -7.717], [3.098, 7.173, -7.717], [1.544, 2.684, -7.197], [0.008, 5.373, -7.197], [-1.552, 2.699, -7.197], [3.101, 5.373, -7.163], [-3.098, 5.377, -7.163], [-0.003, 0.006, -7.163], [4.653, 2.682, -7.158], [-1.544, 8.067, -7.158], [6.209, 0.008, -7.158], [-0.0, 0.003, -5.264], [-1.552, 2.693, -5.286], [-3.102, 5.376, -5.264], [3.111, -0.0, -5.263], [1.549, 2.688, -5.286], [0.002, 5.376, -5.286], [6.209, 0.003, -5.263], [4.657, 2.684, -5.263], [3.102, 5.376, -5.264], [3.104, 7.172, -4.682], [6.214, 1.795, -4.68], [4.659, 4.481, -4.682], [-3.105, 7.172, -4.682], [-0.002, 1.795, -4.683], [-1.55, 4.482, -4.683], [0.001, 7.169, -4.681], [3.102, 1.793, -4.68], [1.551, 4.479, -4.683], [3.106, 7.173, -2.781], [6.212, 1.793, -2.781], [4.659, 4.483, -2.781], [-3.106, 7.173, -2.781], [0.0, 1.793, -2.781], [-1.553, 4.483, -2.781], [0.0, 7.173, -2.781], [3.106, 1.793, -2.781], [1.553, 4.483, -2.781], [0.0, 0.0, -2.193], [-1.553, 2.69, -2.193], [-3.106, 5.38, -2.193], [3.106, 0.0, -2.193], [1.553, 2.69, -2.193], [0.0, 5.38, -2.193], [6.212, 0.0, -2.193], [4.659, 2.69, -2.193], [3.106, 5.38, -2.193], [0.0, 0.0, -0.294], [-1.553, 2.69, -0.294], [-3.106, 5.38, -0.294], [3.106, 0.0, -0.294], [1.553, 2.69, -0.294], [0.0, 5.38, -0.294], [6.212, 0.0, -0.294], [4.659, 2.69, -0.294], [3.106, 5.38, -0.294], [3.106, 7.173, 0.294], [6.212, 1.793, 0.294], [4.659, 4.483, 0.294], [-3.106, 7.173, 0.294], [0.0, 1.793, 0.294], [-1.553, 4.483, 0.294], [0.0, 7.173, 0.294], [3.106, 1.793, 0.294], [1.553, 4.483, 0.294], [3.106, 7.173, 2.193], [6.212, 1.793, 2.193], [4.659, 4.483, 2.193], [-3.106, 7.173, 2.193], [0.0, 1.793, 2.193], [-1.553, 4.483, 2.193], [0.0, 7.173, 2.193], [3.106, 1.793, 2.193], [1.553, 4.483, 2.193], [0.0, 0.0, 2.781], [-1.553, 2.69, 2.781], [-3.106, 5.38, 2.781], [3.106, 0.0, 2.781], [1.553, 2.69, 2.781], [0.0, 5.38, 2.781], [6.212, 0.0, 2.781], [4.659, 2.69, 2.781], [3.106, 5.38, 2.781], [0.0, 0.0, 4.694], [-1.554, 2.688, 4.695], [-3.104, 5.38, 4.695], [3.106, 0.0, 4.694], [1.552, 2.69, 4.694], [0.001, 5.377, 4.695], [6.209, -0.0, 4.695], [4.657, 2.692, 4.695], [3.106, 5.382, 4.696], [3.105, 7.176, 5.258], [6.208, 1.794, 5.257], [4.66, 4.486, 5.258], [-3.106, 7.174, 5.258], [0.0, 1.793, 5.258], [-1.552, 4.481, 5.258], [-0.002, 7.17, 5.258], [3.105, 1.794, 5.258], [1.555, 4.482, 5.258], [-0.004, 7.166, 7.181], [3.106, 1.794, 7.18], [3.103, 7.181, 7.181], [1.562, 4.48, 7.181], [-3.105, 7.176, 7.18], [6.201, 1.795, 7.18], [0.0, 1.794, 7.18], [4.665, 4.493, 7.181], [-1.549, 4.476, 7.182], [0.006, 5.371, 7.727], [3.11, 5.388, 7.727], [6.202, 0.002, 7.726], [7.759, 2.68, 7.727], [4.651, 2.701, 7.73], [-3.095, 5.385, 7.73], [3.106, 0.002, 7.735], [1.554, 2.687, 7.736], [0.002, 0.003, 7.734], [0.015, 5.353, 9.655], [3.117, 5.4, 9.652], [1.526, 8.07, 9.652], [3.109, 0.002, 9.661], [1.55, 2.682, 9.664], [9.32, 0.002, 9.661], [7.743, 2.66, 9.656], [4.636, 2.724, 9.66], [-3.068, 5.388, 9.662], [3.095, 7.193, 10.214], [-1.534, 4.457, 10.223], [-0.013, 7.152, 10.223], [1.577, 4.475, 10.227], [4.67, 4.518, 10.229], [6.173, 1.79, 10.226], [-3.105, 7.187, 10.253], [3.101, 1.788, 10.256], [0.001, 1.791, 10.253], [1.558, 0.821, 12.899], [-1.01, 3.169, 12.925], [4.89, 1.888, 12.93], [5.477, 5.477, 12.95], [-0.398, 6.573, 13.007], [2.851, 7.718, 13.001], [2.259, 4.339, 13.01], [5.028, 1.749, 16.112], [5.703, 5.215, 16.13], [-0.304, 6.349, 16.15], [2.366, 4.016, 16.144], [3.039, 7.533, 16.128], [-0.967, 2.916, 16.101], [-2.944, 8.662, 16.086], [-0.227, 0.862, 19.089], [3.117, 1.966, 19.141], [0.422, 4.331, 19.192], [-2.217, 6.616, 19.183], [6.439, 3.193, 19.13], [3.724, 5.463, 19.142], [1.086, 7.758, 19.196]]}, "structure_relaxed_in_r2scan": {"lattice_angstrom": [[9.318, 0.0, 0.0], [-4.659, 8.069, 0.0], [-5.057, 0.297, 37.782]], "species": ["Pb", "Pb", "Pb", "Pb", "Pb", "Pb", "Pb", "Pb", "Pb", "Pb", "Pb", "Pb", "Pb", "Pb", "N", "N", "N", "N", "N", "N", "N", "N", "N", "Al", "Al", "Al", "Al", "Al", "Al", "Al", "Al", "Al", "N", "N", "N", "N", "N", "N", "N", "N", "N", "Al", "Al", "Al", "Al", "Al", "Al", "Al", "Al", "Al", "N", "N", "N", "N", "N", "N", "N", "N", "N", "Al", "Al", "Al", "Al", "Al", "Al", "Al", "Al", "Al", "N", "N", "N", "N", "N", "N", "N", "N", "N", "Al", "Al", "Al", "Al", "Al", "Al", "Al", "Al", "Al", "N", "N", "N", "N", "N", "N", "N", "N", "N", "Al", "Al", "Al", "Al", "Al", "Al", "Al", "Al", "Al", "N", "N", "N", "N", "N", "N", "N", "N", "N", "Al", "Al", "Al", "Al", "Al", "Al", "Al", "Al", "Al", "N", "N", "N", "N", "N", "N", "N", "N", "N", "Al", "Al", "Al", "Al", "Al", "Al", "Al", "Al", "Al", "N", "N", "N", "N", "N", "N", "N", "N", "N", "Al", "Al", "Al", "Al", "Al", "Al", "Al", "Al", "Al", "N", "N", "N", "N", "N", "N", "N", "N", "N", "Al", "Al", "Al", "Al", "Al", "Al", "Al", "Al", "Al", "Pb", "Pb", "Pb", "Pb", "Pb", "Pb", "Pb", "Pb", "Pb", "Pb", "Pb", "Pb", "Pb", "Pb", "Pb", "Pb", "Pb", "Pb", "Pb", "Pb", "Pb"], "cartesian_positions_angstrom": [[0.663, 7.051, -15.937], [0.029, 3.639, -16.023], [6.012, 2.448, -15.994], [2.686, 1.256, -16.05], [4.039, 8.189, -15.839], [3.358, 4.848, -15.889], [-2.614, 5.858, -15.788], [-1.642, 2.676, -12.595], [0.097, 5.458, -12.612], [1.544, 2.633, -12.582], [4.628, 2.879, -12.52], [-1.698, 7.946, -12.528], [6.379, -0.045, -12.493], [4.64, 6.293, -11.997], [1.552, 2.684, -10.245], [7.753, 2.688, -10.254], [0.006, 5.39, -10.265], [4.654, 8.001, -10.197], [3.162, 5.416, -10.2], [6.154, 5.414, -10.209], [4.652, 2.698, -10.192], [-1.56, 8.065, -10.194], [6.213, 0.004, -10.176], [1.586, 4.501, -9.725], [-0.007, 1.754, -9.723], [-1.584, 4.507, -9.734], [3.103, 1.791, -9.661], [-0.003, 7.175, -9.66], [6.205, 1.8, -9.655], [-3.1, 7.177, -9.591], [4.659, 4.477, -9.592], [3.095, 7.178, -9.582], [1.556, 4.485, -7.786], [-0.004, 1.789, -7.785], [-1.555, 4.487, -7.792], [3.104, 1.793, -7.748], [6.21, 1.797, -7.744], [-0.001, 7.172, -7.747], [4.659, 4.476, -7.701], [-3.1, 7.178, -7.7], [3.096, 7.178, -7.695], [1.545, 2.693, -7.198], [0.0, 5.373, -7.197], [-1.548, 2.696, -7.197], [3.098, 5.375, -7.164], [-3.098, 5.376, -7.166], [-0.001, 0.009, -7.164], [4.656, 2.684, -7.158], [-1.548, 8.073, -7.159], [6.203, 0.006, -7.158], [-0.0, 0.005, -5.257], [-1.551, 2.693, -5.278], [-3.101, 5.377, -5.258], [3.11, 0.003, -5.255], [1.55, 2.691, -5.279], [-0.0, 5.377, -5.278], [6.206, 0.004, -5.255], [4.657, 2.686, -5.255], [3.101, 5.377, -5.257], [3.104, 7.174, -4.69], [6.214, 1.796, -4.687], [4.659, 4.482, -4.69], [-3.105, 7.174, -4.69], [-0.001, 1.797, -4.69], [-1.55, 4.482, -4.689], [-0.001, 7.17, -4.687], [3.102, 1.795, -4.687], [1.55, 4.481, -4.689], [3.106, 7.173, -2.781], [6.212, 1.793, -2.781], [4.659, 4.483, -2.781], [-3.106, 7.173, -2.781], [0.0, 1.793, -2.781], [-1.553, 4.483, -2.781], [0.0, 7.173, -2.781], [3.106, 1.793, -2.781], [1.553, 4.483, -2.781], [0.0, 0.0, -2.193], [-1.553, 2.69, -2.193], [-3.106, 5.38, -2.193], [3.106, 0.0, -2.193], [1.553, 2.69, -2.193], [0.0, 5.38, -2.193], [6.212, 0.0, -2.193], [4.659, 2.69, -2.193], [3.106, 5.38, -2.193], [0.0, 0.0, -0.294], [-1.553, 2.69, -0.294], [-3.106, 5.38, -0.294], [3.106, 0.0, -0.294], [1.553, 2.69, -0.294], [0.0, 5.38, -0.294], [6.212, 0.0, -0.294], [4.659, 2.69, -0.294], [3.106, 5.38, -0.294], [3.106, 7.173, 0.294], [6.212, 1.793, 0.294], [4.659, 4.483, 0.294], [-3.106, 7.173, 0.294], [0.0, 1.793, 0.294], [-1.553, 4.483, 0.294], [0.0, 7.173, 0.294], [3.106, 1.793, 0.294], [1.553, 4.483, 0.294], [3.106, 7.173, 2.193], [6.212, 1.793, 2.193], [4.659, 4.483, 2.193], [-3.106, 7.173, 2.193], [0.0, 1.793, 2.193], [-1.553, 4.483, 2.193], [0.0, 7.173, 2.193], [3.106, 1.793, 2.193], [1.553, 4.483, 2.193], [0.0, 0.0, 2.781], [-1.553, 2.69, 2.781], [-3.106, 5.38, 2.781], [3.106, 0.0, 2.781], [1.553, 2.69, 2.781], [0.0, 5.38, 2.781], [6.212, 0.0, 2.781], [4.659, 2.69, 2.781], [3.106, 5.38, 2.781], [0.004, -0.002, 4.687], [-1.551, 2.686, 4.687], [-3.099, 5.378, 4.687], [3.11, -0.002, 4.687], [1.556, 2.687, 4.686], [0.005, 5.373, 4.687], [6.213, -0.002, 4.686], [4.661, 2.691, 4.687], [3.111, 5.378, 4.688], [3.109, 7.172, 5.264], [6.212, 1.791, 5.265], [4.667, 4.484, 5.268], [-3.101, 7.17, 5.267], [0.004, 1.791, 5.266], [-1.548, 4.477, 5.269], [0.003, 7.166, 5.264], [3.11, 1.791, 5.265], [1.56, 4.479, 5.267], [0.004, 7.155, 7.168], [3.114, 1.789, 7.17], [3.109, 7.174, 7.169], [1.571, 4.474, 7.174], [-3.097, 7.17, 7.174], [6.207, 1.788, 7.171], [0.007, 1.79, 7.171], [4.678, 4.49, 7.175], [-1.541, 4.469, 7.177], [0.015, 5.361, 7.754], [3.121, 5.383, 7.749], [6.208, -0.007, 7.746], [7.765, 2.671, 7.754], [4.659, 2.696, 7.753], [-3.082, 5.38, 7.762], [3.118, -0.005, 7.748], [1.563, 2.68, 7.758], [0.007, -0.002, 7.75], [0.034, 5.339, 9.664], [3.137, 5.395, 9.656], [1.533, 8.054, 9.652], [3.132, -0.009, 9.652], [1.571, 2.673, 9.668], [9.324, -0.005, 9.653], [7.753, 2.644, 9.662], [4.649, 2.718, 9.662], [-3.048, 5.388, 9.683], [3.106, 7.189, 10.242], [-1.511, 4.439, 10.279], [-0.001, 7.136, 10.254], [1.606, 4.464, 10.256], [4.692, 4.512, 10.263], [6.18, 1.772, 10.266], [-3.089, 7.199, 10.274], [3.119, 1.772, 10.291], [0.02, 1.782, 10.292], [1.518, 0.642, 12.84], [-0.963, 3.233, 12.928], [4.975, 1.776, 12.944], [5.332, 5.204, 13.047], [-0.312, 6.562, 13.057], [2.868, 7.598, 13.011], [2.137, 4.364, 13.036], [4.984, 1.81, 16.158], [5.614, 5.292, 16.244], [-0.425, 6.334, 16.205], [2.224, 3.949, 16.165], [2.984, 7.514, 16.122], [-1.032, 2.8, 16.056], [-3.069, 8.726, 15.958], [-0.343, 1.007, 19.114], [3.009, 2.111, 19.218], [0.314, 4.513, 19.184], [-2.354, 6.858, 19.17], [6.31, 3.41, 19.16], [3.626, 5.717, 19.135], [0.981, 7.883, 19.19]]}}, {"contact_face": "(111)", "contact_strains_percent": [1.5, 1.5], "area_angstrom2": 33.4, "formula": "Al36N36Pb17", "electron_barrier_eV": 1.87, "hole_barrier_eV": 3.73, "interface_energy_J_per_m2": 2.09, "rough_electron_barrier_at_the_opposite_face_eV": 3.75, "k_mesh": [6, 6, 1], "largest_force_eV_per_angstrom": 0.017, "relaxation_settled": true, "thickest_mixed_layer_angstrom": 0.0, "contact_atoms": 17, "contact_atoms_over_3.6_angstrom_from_the_semiconductors": 11, "structure_from_the_learned_potential": {"lattice_angstrom": [[6.212, 0.0, 0.0], [-3.106, 5.38, 0.0], [-0.631, -0.477, 39.668]], "species": ["Pb", "Pb", "Pb", "Pb", "Pb", "Pb", "N", "N", "N", "N", "Al", "Al", "Al", "Al", "N", "N", "N", "N", "Al", "Al", "Al", "Al", "N", "N", "N", "N", "Al", "Al", "Al", "Al", "N", "N", "N", "N", "Al", "Al", "Al", "Al", "N", "N", "N", "N", "Al", "Al", "Al", "Al", "N", "N", "N", "N", "Al", "Al", "Al", "Al", "N", "N", "N", "N", "Al", "Al", "Al", "Al", "N", "N", "N", "N", "Al", "Al", "Al", "Al", "N", "N", "N", "N", "Al", "Al", "Al", "Al", "Pb", "Pb", "Pb", "Pb", "Pb", "Pb", "Pb", "Pb", "Pb", "Pb", "Pb"], "cartesian_positions_angstrom": [[3.796, 0.453, -15.797], [0.63, 2.212, -15.778], [3.768, 4.017, -15.698], [-0.49, 5.083, -12.55], [1.953, 2.91, -12.52], [5.363, 1.282, -12.252], [-0.033, 0.056, -10.264], [-1.518, 2.628, -10.266], [-0.034, 5.356, -10.248], [1.592, 2.709, -10.214], [-1.6, 4.452, -9.724], [1.548, 4.505, -9.673], [3.126, 1.773, -9.674], [0.046, 1.817, -9.589], [-1.571, 4.47, -7.796], [3.11, 1.784, -7.766], [1.549, 4.488, -7.766], [0.017, 1.801, -7.719], [-0.015, 5.369, -7.188], [3.105, 5.376, -7.173], [4.656, 2.688, -7.173], [1.571, 2.698, -7.161], [0.0, -0.003, -5.272], [-1.554, 2.689, -5.271], [3.099, -0.005, -5.28], [1.56, 2.692, -5.264], [1.551, 4.485, -4.682], [3.108, 1.788, -4.682], [-1.555, 4.48, -4.68], [0.002, 1.793, -4.686], [1.553, 4.483, -2.781], [3.106, 1.793, -2.781], [-1.553, 4.483, -2.781], [0.0, 1.793, -2.781], [0.0, 0.0, -2.193], [-1.553, 2.69, -2.193], [3.106, 0.0, -2.193], [1.553, 2.69, -2.193], [0.0, 0.0, -0.294], [-1.553, 2.69, -0.294], [3.106, 0.0, -0.294], [1.553, 2.69, -0.294], [1.553, 4.483, 0.294], [3.106, 1.793, 0.294], [-1.553, 4.483, 0.294], [0.0, 1.793, 0.294], [1.553, 4.483, 2.193], [3.106, 1.793, 2.193], [-1.553, 4.483, 2.193], [0.0, 1.793, 2.193], [0.0, 0.0, 2.781], [-1.553, 2.69, 2.781], [3.106, 0.0, 2.781], [1.553, 2.69, 2.781], [0.002, 0.0, 4.696], [-1.554, 2.688, 4.696], [3.106, 0.0, 4.696], [1.552, 2.692, 4.696], [1.554, 4.486, 5.257], [3.104, 1.793, 5.257], [-1.551, 4.482, 5.257], [0.0, 1.794, 5.257], [-1.548, 4.478, 7.181], [0.001, 1.795, 7.183], [3.1, 1.794, 7.181], [1.558, 4.491, 7.181], [1.551, 2.7, 7.726], [4.655, 2.685, 7.728], [0.009, 0.001, 7.728], [0.001, 5.381, 7.731], [0.0, 5.381, 9.654], [4.645, 2.666, 9.66], [1.54, 2.717, 9.657], [0.029, 0.002, 9.66], [0.001, 1.796, 10.211], [3.08, 1.788, 10.235], [1.56, 4.51, 10.236], [-1.535, 4.465, 10.237], [-0.97, 3.517, 12.979], [2.001, 1.741, 12.977], [5.197, 0.047, 12.986], [3.108, 3.576, 15.563], [-0.002, 5.368, 15.559], [4.199, 1.774, 18.342], [1.029, 0.016, 18.337], [1.025, 3.517, 18.331], [-1.043, 3.578, 21.164], [2.086, 5.332, 21.142], [2.094, 1.789, 21.165]]}, "structure_relaxed_in_r2scan": {"lattice_angstrom": [[6.212, 0.0, 0.0], [-3.106, 5.38, 0.0], [-0.745, -0.688, 39.62]], "species": ["Pb", "Pb", "Pb", "Pb", "Pb", "Pb", "N", "N", "N", "N", "Al", "Al", "Al", "Al", "N", "N", "N", "N", "Al", "Al", "Al", "Al", "N", "N", "N", "N", "Al", "Al", "Al", "Al", "N", "N", "N", "N", "Al", "Al", "Al", "Al", "N", "N", "N", "N", "Al", "Al", "Al", "Al", "N", "N", "N", "N", "Al", "Al", "Al", "Al", "N", "N", "N", "N", "Al", "Al", "Al", "Al", "N", "N", "N", "N", "Al", "Al", "Al", "Al", "N", "N", "N", "N", "Al", "Al", "Al", "Al", "Pb", "Pb", "Pb", "Pb", "Pb", "Pb", "Pb", "Pb", "Pb", "Pb", "Pb"], "cartesian_positions_angstrom": [[3.791, 0.508, -15.806], [0.563, 2.174, -15.771], [3.801, 4.049, -15.754], [-0.483, 5.089, -12.551], [1.959, 2.906, -12.521], [5.364, 1.288, -12.262], [-0.028, 0.054, -10.237], [-1.519, 2.631, -10.239], [-0.036, 5.354, -10.229], [1.595, 2.711, -10.2], [-1.598, 4.452, -9.711], [1.55, 4.506, -9.667], [3.127, 1.773, -9.667], [0.046, 1.817, -9.589], [-1.571, 4.47, -7.776], [3.109, 1.783, -7.75], [1.548, 4.488, -7.75], [0.018, 1.801, -7.709], [-0.015, 5.369, -7.185], [3.104, 5.376, -7.173], [4.657, 2.686, -7.173], [1.57, 2.698, -7.162], [-0.0, -0.002, -5.265], [-1.554, 2.689, -5.265], [3.1, -0.004, -5.271], [1.559, 2.692, -5.258], [1.551, 4.485, -4.687], [3.107, 1.789, -4.687], [-1.556, 4.48, -4.686], [0.002, 1.794, -4.691], [1.553, 4.483, -2.781], [3.106, 1.793, -2.781], [-1.553, 4.483, -2.781], [0.0, 1.793, -2.781], [0.0, 0.0, -2.193], [-1.553, 2.69, -2.193], [3.106, 0.0, -2.193], [1.553, 2.69, -2.193], [0.0, 0.0, -0.294], [-1.553, 2.69, -0.294], [3.106, 0.0, -0.294], [1.553, 2.69, -0.294], [1.553, 4.483, 0.294], [3.106, 1.793, 0.294], [-1.553, 4.483, 0.294], [0.0, 1.793, 0.294], [1.553, 4.483, 2.193], [3.106, 1.793, 2.193], [-1.553, 4.483, 2.193], [0.0, 1.793, 2.193], [0.0, 0.0, 2.781], [-1.553, 2.69, 2.781], [3.106, 0.0, 2.781], [1.553, 2.69, 2.781], [0.002, -0.001, 4.689], [-1.553, 2.687, 4.688], [3.107, -0.0, 4.688], [1.552, 2.69, 4.688], [1.554, 4.483, 5.266], [3.104, 1.793, 5.266], [-1.551, 4.48, 5.265], [-0.0, 1.792, 5.266], [-1.546, 4.475, 7.172], [-0.001, 1.79, 7.175], [3.1, 1.794, 7.175], [1.556, 4.486, 7.173], [1.548, 2.694, 7.753], [4.656, 2.682, 7.754], [0.009, -0.006, 7.748], [0.002, 5.38, 7.753], [0.004, 5.385, 9.663], [4.649, 2.671, 9.671], [1.535, 2.706, 9.667], [0.026, -0.011, 9.656], [-0.004, 1.78, 10.261], [3.085, 1.792, 10.274], [1.558, 4.501, 10.274], [-1.533, 4.471, 10.268], [-0.957, 3.701, 13.015], [2.057, 1.921, 12.991], [5.237, 0.194, 12.931], [3.049, 3.706, 15.505], [0.067, 5.452, 15.497], [4.192, 1.859, 18.323], [1.06, 0.061, 18.34], [1.022, 3.58, 18.221], [-1.073, 3.455, 21.157], [1.996, 5.235, 21.058], [2.016, 1.689, 21.163]]}}], "run_times": ["structure search with the learned potential PET-MAD, 2 runs (89 to 197 atoms): 499 to 829 s each on 16 vCPUs (AMD EPYC).", "r²SCAN relaxation in our DFT code, 2 runs (89 to 197 atoms): 181 to 718 s each on 16 vCPUs (AMD EPYC).", "r²SCAN single point in our DFT code (197 atoms): 633 s on 16 vCPUs (AMD EPYC).", "r²SCAN single point in our DFT code (89 atoms): 131 s on 16 vCPUs (AMD EPYC)."]}